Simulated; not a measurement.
{"formula": "CdBeSe2", "space_group": "Pna2_1", "property": "point defect", "of": {"defect": "Cd on Se's site", "site": ["Se", "4a", 0.0534, 0.5982, 0.6575]}, "method": {"name": "r²SCAN supercell at one k-point, searched from several starting structures in PBEsol, corrected for its size, and set against HSE06's band edges", "program": "VASP 6.6.1, with our DFT code for the band edges and the permittivity, and pydefect 0.10.1 for the correction"}, "notes": ["The remaining notes are on the crystal's structure and ground state.", "The gap in r²SCAN is typically 20 to 30% too narrow, by our tests."], "caution": "Some of these results are doubtful; see the notes after them.", "values": {"host_band_gap_eV": 2.81, "stable_charges": [2, 1, 0, -1], "transition_levels": [{"charges": "+2/+1", "above_valence_band_eV": 1.58, "below_conduction_band_eV": 1.24}, {"charges": "+1/0", "above_valence_band_eV": 1.91, "below_conduction_band_eV": 0.9}, {"charges": "0/-1", "above_valence_band_eV": 2.5, "below_conduction_band_eV": 0.32}], "formation_energy_with_fermi_level_at_valence_band_top_eV": {"+2": -0.48, "+1": 1.1, "0": 3.01, "-1": 5.51, "-2": 8.85, "-3": 12.05}, "formation_energy_with_fermi_level_in_mid_gap_eV": 2.34, "growth_for_these_energies": {"favours_the_defect": "most", "chemical_potentials_from_elements_at_0_K_eV": {"Cd": 0.0, "Se": -1.53}, "in_equilibrium_with": ["the phases into which the crystal would decompose, in its place", "elemental Cd", "solid CdSe from the Materials Project"]}, "opposite_growth": {"chemical_potentials_from_elements_at_0_K_eV": {"Cd": -1.53, "Se": 0.0}, "in_equilibrium_with": ["the phases into which the crystal would decompose, in its place", "elemental Se", "solid CdSe from the Materials Project"], "adds_to_formation_energy_eV": 3.06}, "unpaired_electrons": {"+2": 0, "+1": 1, "0": 0, "-1": 1}, "capture_of_a_carrier": {"charge_before": 1, "captures": "hole", "zero_phonon_line_eV": 1.58, "relaxation_energy_eV": 0.55, "mean_phonon_energy_meV": 36, "huang_rhys_factor": null, "classical_barrier_to_nonradiative_capture_eV": 0.48, "emission_peak_if_radiative_eV": 1.03, "emission_width_at_300_K_eV": 0.43}}, "structure": {"cell": {"a": 6.785, "b": 8.032, "c": 6.525}, "sites": [["Cd", "4a", 0.0887, 0.1227, 0], ["Be", "4a", 0.0719, 0.6258, 0.0014], ["Se", "4a", 0.0534, 0.5982, 0.6575], ["Se", "4a", 0.109, 0.1518, 0.5961]], "relaxed_in": "r²SCAN", "starting_structure": "a calculated one from the Alexandria database"}, "ground_state": {"method": "r²SCAN", "program": "our DFT code", "energy_above_hull_meV_per_atom": 26, "magnetic_order": "none"}, "notes_on_the_results": {"notes": ["Charges from +2 to −4 were calculated, in a supercell of 64 atoms whose images lie 12.4 Å apart. There, at one mean-value k-point, away from Γ, VASP relaxed 24 defect structures with PBEsol, and then, with r²SCAN, the best at each charge that the defect held. A relaxation stops, often at its first step in the second functional, once it is predicted to gain under 4 meV more in the first or 8 meV in the second, and that gain is counted. One that runs out of steps may have up to 50 meV left. The size correction (after Kumagai and Oba) uses a static permittivity of 9.0 to 9.7 by axis. Of two sites it is on the one that is lowest at a charge of −4, by 0.05 eV in PBEsol. Its other charges were started only there, and on another site its levels may differ.", "Aligned by the mean electrostatic potential, HSE06's valence-band top lies 0.30 eV below r²SCAN's, and its conduction-band bottom 0.13 eV above r²SCAN's, whose gap is 2.38 eV with the supercell's settings. Unless it is said below, a deep level stays put while those edges move, so its depth changes by that edge's shift.", "At a charge of −1, with one unpaired electron and 69% of the atoms' spin on two Be and one Cd, it has 2 Be at 2.34 to 2.40 Å and 2 Cd at 2.82 Å, where Se had 2 Be at 2.25 Å and 2 Cd at 2.65 Å, and lies 0.5 Å off the site. At a charge of 0, it has 2 Be at 2.37 to 2.69 Å and 2 Cd at 2.83 Å, where Se had 2 Be at 2.25 Å and 2 Cd at 2.65 Å, and lies 0.5 Å off the site. At a charge of +1, with one unpaired electron and 46% of the atoms' spin on one Cd and one Be, it has 2 Be at 2.45 to 2.79 Å and 2 Cd at 2.82 Å, where Se had 2 Be at 2.25 Å and 2 Cd at 2.65 Å, and lies 0.3 Å off the site. At a charge of +2, it has 2 Be at 2.78 to 2.84 Å and 2 Cd at 2.97 Å, where Se had 2 Be at 2.25 Å and 2 Cd at 2.65 Å.", "At a charge of −2 it or the atoms near it can rearrange, but the best such structure that was found misses being stable by 0.52 eV where it comes nearest: it has 2 Be at 2.27 to 2.52 Å and 2 Cd at 2.65 Å, where Se had 2 Be at 2.25 Å and 2 Cd at 2.65 Å, and lies 0.6 Å off the site, and one Cd atom has moved 1.3 Å off its site.", "These energies put the crystal 26 meV per atom above its competing phases of other formulas, which is within the functional's error, so it is taken as level with them, which narrows the chemical potentials' range or fixes them.", "At a charge of +1 the defect can capture a hole from the valence-band top, which frees 1.58 eV. The atoms then move, by 6.7 amu^½ Å in mass-weighted distance, and give 0.55 eV to phonons, so the emission peaks at 1.03 eV. Of that relaxation, 0.10 eV is the correction for the cell's size, mostly for the ions' polarisation beyond it. The motion and its forces are only those within the cell. By the forces that set off that motion, the phonons' mean energy is 36 meV, and so the Huang–Rhys factor is 15. That makes the band 0.33 eV wide at half its height in the cold, and 0.43 eV at 300 K. The two states' parabolas cross 0.48 eV up, which is the classical barrier to capture without light. Any error in HSE06's gap passes into these energies. Stiff modes rule the phonons' mean energy, and far softer ones the atoms' motion, so that Huang–Rhys factor can't be trusted. In our tests in GaN, this method's emission peaks were 0.15 to 0.9 eV too low.", "With the Fermi level at the valence-band top, the formation energy is 15.83 eV at a charge of −4. By these runs that charge is never stable, and in a larger cell the defect may not keep it.", "With the Fermi level less than 0.24 eV above the valence-band top its energy is below zero, so it would form until it had pushed the Fermi level back.", "The size correction reaches 1.5 eV, so the energy at a charge of −3 is less sure. Only the nearest neighbours are listed, so longer bonds may be left out. HSE06 often makes so wide a gap too narrow, by a few tenths of an eV or, in the widest, by over 2 eV, so levels may lie further from one edge or both than is given, and one just inside the true gap may be missed. The edges' error also passes into the formation energies of charged states, and of those with a shallow or localised carrier."], "on_the_method": {"known_error": "This sort of defect wasn't checked systematically, but donors' levels deeper than 0.1 eV were 0.4 eV from measured ones on average, and anion vacancies' 0.6 eV; formation energies were 0.5 eV off for Schottky and Frenkel pairs, nearly all in halides, and a like calculation of neutral oxygen vacancies was 0.8 eV off."}}, "run_times": {"this_property": ["Our DFT code, r²SCAN single point (16 atoms, 36 k-points): 16 s on 4 vCPUs (AMD EPYC).", "Our DFT code, HSE06 single point (16 atoms, 36 k-points): 1.8 min on 16 vCPUs (AMD EPYC).", "Our DFT code, r²SCAN single point with band energies (16 atoms, 54 k-points, bands at 4 k-points): 22 s on 4 vCPUs (AMD EPYC).", "Our DFT code, r²SCAN DFPT Γ-point phonons, permittivity and Born charges with their ground state (16 atoms, 48 k-points, further k-points of its own for the field's response): 2.9 min on 16 vCPUs (AMD EPYC).", "pydefect, finite-size charge corrections, 29 runs: 1 to 4 s each on 4 vCPUs (AMD EPYC), summing to 62 s.", "Its runs, timed or not, include those on the perfect crystal, and any on an element, but not those behind its hull of competing phases."]}}